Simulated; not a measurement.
{"formula": "HgInAsSe", "space_group": "R3m", "property": "point defect", "of": {"defect": "F on Se's site"}, "method": {"name": "HSE06 supercell at one k-point, with the atoms held where r²SCAN+rVV10 left them after a search in PBEsol, and corrected for its size", "program": "VASP 6.6.1, with our DFT code for the band gap and the permittivities, and pydefect 0.10.1 for the correction", "known_error": "Twenty donors' levels were 0.13 eV from measured ones on average, but the eight deeper than 0.1 eV were 0.3 off and the worst 1.2; those tests had no host whose gap r²SCAN closes."}, "notes": ["Charges from +1 to −1 were calculated, in a supercell of 48 atoms whose images lie 11.4 Å apart. There, at one mean-value k-point, away from Γ, VASP relaxed eleven defect structures with PBEsol, and then, with r²SCAN+rVV10, the best at each charge that the defect held. A relaxation stops, often at its first step in the second functional, once it is predicted to gain under 4 meV more in the first or 8 meV in the second, and that gain is counted. One that runs out of steps may have up to 50 meV left. The size correction (after Kumagai and Oba) uses a static permittivity of 16.0 to 18.5 by axis, from our DFT code's perturbation theory with r²SCAN. That functional gives this crystal next to no gap, so the permittivity is a rough one, from a coarse k-mesh that avoids the points of high symmetry.", "A shallow level's depth isn't the hybrid's own, since the model takes its mass and permittivity from the study in r²SCAN."], "caution": "Some of these results are doubtful; see the notes after them.", "structure": {"cell": {"a": 4.311, "c": 21.274}, "sites": [["Hg", "3a", 0, 0, 0], ["In", "3a", 0, 0, 0.4926], ["As", "3a", 0, 0, 0.1207], ["Se", "3a", 0, 0, 0.6159]], "relaxed_in": "r²SCAN+rVV10", "starting_structure": "a calculated one, made by putting other elements into a structure from the Materials Project or the Crystallography Open Database and relaxing it with the learned potential PET-OMat"}, "values": {"host_band_gap_eV": 0.2, "stable_charges": [1, 0], "transition_levels": [{"charges": "+1/0", "above_valence_band_eV": 0.2, "below_conduction_band_eV": 0.0, "kind": "shallow donor"}]}, "ground_state": {"method": "r²SCAN+rVV10", "program": "our DFT code", "energy_above_hull_meV_per_atom": 24, "magnetic_order": "none"}, "notes_on_the_results": {"notes": ["VASP then ran HSE06 on two of the defect's structures and on the perfect cell, with the atoms held. Those are the states that were stable in r²SCAN or might become so, and the hybrid hasn't tested any other charge. The valence-band top is the perfect cell's highest level, moved by r²SCAN's step from its k-point to the true top, and the gap of 0.2 eV is HSE06's by our DFT code. Spin–orbit coupling is left out, and may narrow that gap by up to a few tenths of an eV.", "As the Fermi level rises through the gap, the defect's charge goes from +1 to 0. (+1/0) is shallow: no deeper state of its electron was found, and a hydrogen-like model with a calculated band mass of 0.064 free-electron masses binds it by under 0.01 eV. No negative state was found to be stable in the gap.", "Counting from the valence-band top, the study from r²SCAN+rVV10's energies, in the same gap, has (+1/0) shallow, under 0.01 eV from the conduction-band bottom by a hydrogen-like model.", "At a charge of +1, it has 1 In at 2.07 Å, where Se had 1 In at 2.62 Å and 3 Hg at 2.71 Å (of which 3 Hg are now 3.01 to 3.36 Å away), and lies 0.4 Å off the site.", "In HSE06 some of the charge is in a band at a charge of 0, so that state is left out.", "At a charge of −1 the extra electrons spread widely from each of the search's usual starting structures that settled in PBEsol, whose conduction band lies too low. So four distorted starting structures were relaxed again at a k-point where that band lies 0.40 eV higher. The lowest structure that kept those electrons localised was relaxed in r²SCAN+rVV10 at the usual k-point, and kept them there too.", "These further numbers aren't settled. A state at a charge of 0 isn't counted, since some of the charge is in a band. If it is counted, then by HSE06's own states, at +1 and 0, (+1/0) lies 1.06 eV inside the conduction band. The energy of so spread an electron depends on the cell. At its one k-point, the perfect crystal's lowest empty level lies 1.35 eV above the conduction-band bottom, and the electron gains up to 0.10 eV by exchange with itself.", "With so narrow a gap in r²SCAN the bands are far from parabolic, so the band mass is rough, and so is a shallow level's depth. Only the nearest neighbours are listed, so longer bonds may be left out.", "In r²SCAN+rVV10 the crystal's bands meet or nearly do, so its step to the valence-band top is rough.", "The remaining notes are on the crystal's structure and ground state.", "The ground state's bands, in r²SCAN+rVV10, touch or overlap only slightly, and that functional can close a real gap."]}, "run_times": {"this_property": ["Our DFT code, r²SCAN single point, 2 runs (4 atoms): 4 s (108 k-points) and 31 s (2,048 k-points) on 4 vCPUs (AMD EPYC).", "Our DFT code, r²SCAN single point with band energies, 2 runs (4 atoms, 500 k-points): 13 s (bands at 3 k-points) and 22 s (bands at 213 k-points) on 4 vCPUs (AMD EPYC).", "Our DFT code, r²SCAN single point with band energies (4 atoms, 500 k-points, bands at 663 k-points): 14 s on 16 vCPUs (AMD EPYC).", "Our DFT code, HSE06 single point (4 atoms, 196 k-points): 37 s on 16 vCPUs (AMD EPYC).", "Our DFT code, HSE06 single point with band energies, 2 runs (4 atoms, 196 k-points, bands at 3 k-points): 47 to 57 s each on 16 vCPUs (AMD EPYC).", "Our DFT code, r²SCAN single point with band energies (4 atoms, 196 k-points, bands at 4 k-points): 4 s on 4 vCPUs (AMD EPYC).", "Our DFT code, r²SCAN DFPT permittivity and Born charges with their ground state (4 atoms, 64 k-points): 82 s on 4 vCPUs (AMD EPYC).", "Our DFT code, r²SCAN DFPT Γ-point phonons with their ground state (4 atoms, 64 k-points): 3.2 min on 4 vCPUs (AMD EPYC).", "pydefect, finite-size charge corrections, 12 runs: 1 to 3 s each on 4 vCPUs (AMD EPYC), summing to 28 s.", "Its runs, timed or not, include those on the perfect crystal, and the semilocal search for the defect's structures."]}}